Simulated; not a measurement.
{"formula": "K2Mn(SeO4)2·2H2O", "space_group": "P-1", "property": "phonon spectrum", "method": {"name": "harmonic phonons by finite displacements in r²SCAN+U", "program": "The DFT code for the forces and phonopy 4.13 for the interpolation, with our own scripts for the force constants and sums", "known_error": "In our tests of r²SCAN on magnetic insulators, mostly with a U, the highest optical frequency at Γ, without any longitudinal shift, was typically 1% from the measured one and at worst 35% (17 crystals), and the entropy, which lacks the spins' part, up to 22% too low (4)."}, "notes": ["The force constants are from frozen waves at 8 distinct wavevectors, on a superlattice that is at least 11 Å across.", "The LO–TO splitting is from Born charges and ε∞ found by perturbation theory with PBEsol+U, on the crystal as relaxed in PBEsol+U, with a U of 3.9 eV on Mn, so the longitudinal modes and the highest frequency are less sure than the rest.", "The optical frequencies at Γ are without the shift of the longitudinal modes.", "The sums over the modes are given whether or not the crystal survives to each temperature, and leave out anharmonicity, thermal expansion and the spins' part.", "An instability between the calculated wavevectors could be missed, as could a weak one to a uniform strain.", "The Debye temperature is that of a Debye spectrum with the same mean frequency, and can lie far from the usual one, which rests on the sound waves.", "The dispersion's lines are in the reciprocal axes of the conventional cell, and run from Γ up to the wave that doubles the primitive cell. A point with * is interpolated, which is least sure for the lowest branches, and can make a real mode imaginary. At ζ = 0 the longitudinal modes have their shift for that direction.", "Wavevectors q are in the reciprocal axes of the conventional cell.", "The remaining notes are on the crystal's structure and ground state.", "In our tests on oxides of divalent Mn or Ni, the gap in r²SCAN with a U was mostly too narrow, by up to 1.8 eV.", "r²SCAN+U can choose the wrong magnetic order, or give one to a crystal that really has none."], "structure": {"cell": {"a": 5.669, "b": 6.516, "c": 7.494, "alpha": 109.82, "beta": 97.27, "gamma": 105.22}, "sites": [["K", "2i", 0.2762, 0.6802, 0.2688], ["Mn", "1a", 0, 0, 0], ["H", "2i", 0.1324, -0.0163, 0.6801], ["H", "2i", 0.1478, 0.1546, 0.3976], ["Se", "2i", 0.3653, 0.6915, 0.7723], ["O", "2i", 0.0331, 1.0085, 0.2988], ["O", "2i", 0.1577, 0.7186, 0.9094], ["O", "2i", 0.269, 0.4273, 0.6091], ["O", "2i", 0.3967, 0.881, 0.6697], ["O", "2i", 0.3627, 0.2635, 0.0847]], "relaxed_in": "r²SCAN+U (U = 1.7 eV on Mn)", "starting_structure": "a measured one from the Crystallography Open Database"}, "values": {"has_imaginary_modes": false, "highest_frequency_cm-1": 3592, "optical_frequencies_at_gamma_cm-1": [49, 60, 84, 90, 93, 105, 111, 120, 122, 136, 141, 143, 155, 161, 165, 183, 193, 200, 204, 215, 230, 238, 312, 319, 330, 343, 354, 373, 381, 392, 397, 411, 429, 429, 490, 492, 710, 736, 793, 809, 819, 831, 835, 860, 862, 872, 902, 911, 1652, 1655, 3413, 3413, 3553, 3554], "highest_longitudinal_frequency_at_gamma_cm-1": 3592, "frequencies_at_zone_boundary_cm-1": {"q = (0, 0, 1/2)": [33, 42, 52, 56, 73, 77, 83, 102, 107, 112, 118, 133, 139, 143, 151, 156, 162, 163, 177, 187, 206, 211, 225, 230, 239, 287, 324, 329, 353, 359, 376, 387, 402, 408, 415, 420, 436, 488, 488, 711, 740, 805, 812, 815, 831, 834, 865, 870, 880, 915, 927, 1652, 1662, 3412, 3413, 3554, 3569], "q = (1/2, 1/2, 0)": [36, 48, 56, 66, 70, 85, 86, 94, 108, 115, 115, 123, 137, 142, 158, 159, 165, 172, 182, 191, 198, 206, 220, 234, 235, 317, 318, 327, 330, 368, 378, 384, 394, 411, 414, 434, 436, 483, 494, 711, 727, 812, 815, 836, 844, 848, 859, 863, 899, 902, 906, 1656, 1664, 3422, 3425, 3552, 3558], "q = (0, 1/2, 1/2)": [41, 51, 58, 59, 72, 79, 97, 104, 110, 114, 115, 121, 126, 140, 145, 152, 156, 167, 175, 199, 205, 206, 221, 229, 239, 296, 321, 332, 352, 355, 376, 383, 394, 395, 411, 438, 456, 490, 496, 711, 741, 807, 817, 824, 826, 838, 856, 874, 891, 902, 920, 1651, 1655, 3413, 3415, 3554, 3554], "q = (1/2, 1/2, 1/2)": [44, 45, 70, 81, 86, 91, 91, 94, 99, 106, 117, 127, 141, 147, 155, 157, 160, 168, 176, 191, 204, 210, 217, 231, 239, 298, 317, 324, 341, 374, 379, 382, 398, 404, 420, 433, 435, 478, 489, 715, 727, 799, 820, 832, 840, 847, 852, 889, 894, 901, 906, 1655, 1667, 3422, 3423, 3553, 3558], "q = (0, 1/2, 0)": [45, 55, 58, 73, 74, 82, 83, 87, 88, 110, 118, 130, 133, 138, 144, 150, 158, 165, 175, 192, 208, 210, 224, 238, 239, 309, 326, 326, 336, 356, 373, 388, 399, 402, 403, 445, 451, 491, 491, 710, 740, 797, 806, 820, 832, 846, 861, 871, 889, 896, 933, 1653, 1658, 3413, 3415, 3557, 3564], "q = (1/2, 0, 1/2)": [50, 57, 62, 70, 84, 89, 97, 105, 119, 124, 128, 130, 132, 137, 147, 151, 158, 160, 179, 182, 202, 206, 224, 232, 237, 295, 317, 326, 339, 368, 377, 383, 404, 408, 418, 424, 436, 483, 496, 717, 728, 805, 817, 823, 836, 845, 862, 874, 876, 904, 919, 1658, 1659, 3418, 3427, 3552, 3558], "q = (1/2, 0, 0)": [52, 60, 64, 74, 78, 84, 92, 102, 109, 113, 126, 128, 135, 139, 146, 152, 158, 168, 182, 195, 198, 200, 220, 234, 237, 309, 317, 328, 331, 362, 377, 387, 402, 406, 413, 424, 439, 485, 491, 711, 728, 813, 818, 821, 841, 844, 853, 862, 897, 906, 912, 1658, 1661, 3419, 3428, 3554, 3561]}, "dispersion_cm-1": {"(ζ, 0, 0)": {"ζ = 0": [0, 0, 0, 49, 60, 85, 90, 100, 106, 111, 120, 122, 136, 141, 145, 157, 161, 170, 183, 193, 204, 205, 230, 231, 249, 312, 319, 330, 343, 354, 375, 381, 397, 411, 413, 429, 432, 492, 495, 710, 736, 809, 813, 821, 831, 851, 862, 872, 878, 911, 911, 1652, 1655, 3413, 3431, 3553, 3569], "ζ = 1/4*": [26, 41, 57, 61, 76, 84, 93, 99, 102, 107, 121, 130, 133, 143, 145, 154, 166, 171, 180, 188, 199, 209, 228, 234, 239, 311, 318, 329, 336, 358, 376, 383, 401, 407, 415, 429, 433, 488, 494, 710, 732, 811, 817, 822, 833, 850, 855, 865, 890, 909, 912, 1655, 1658, 3415, 3430, 3553, 3565], "ζ = 1/2": [52, 60, 64, 74, 78, 84, 92, 102, 109, 113, 126, 128, 135, 139, 146, 152, 158, 168, 182, 195, 198, 200, 220, 234, 237, 309, 317, 328, 331, 362, 377, 387, 402, 406, 413, 424, 439, 485, 491, 711, 728, 813, 818, 821, 841, 844, 853, 862, 897, 906, 912, 1658, 1661, 3419, 3428, 3554, 3561]}, "(0, ζ, 0)": {"ζ = 0": [0, 0, 0, 49, 60, 86, 90, 93, 105, 111, 121, 122, 136, 141, 149, 160, 161, 170, 183, 195, 204, 208, 215, 230, 244, 312, 319, 330, 343, 354, 373, 389, 392, 397, 411, 429, 450, 492, 494, 710, 739, 798, 809, 819, 831, 844, 862, 863, 872, 911, 937, 1652, 1661, 3413, 3415, 3553, 3580], "ζ = 1/4*": [31, 37, 54, 56, 60, 79, 86, 91, 102, 109, 120, 125, 133, 138, 147, 158, 160, 170, 178, 197, 199, 212, 220, 233, 242, 311, 320, 332, 339, 355, 373, 389, 392, 401, 409, 435, 451, 489, 495, 710, 740, 798, 807, 819, 831, 845, 862, 867, 878, 906, 935, 1652, 1660, 3413, 3415, 3555, 3572], "ζ = 1/2": [45, 55, 58, 73, 74, 82, 83, 87, 88, 110, 118, 130, 133, 138, 144, 150, 158, 165, 175, 192, 208, 210, 224, 238, 239, 309, 326, 326, 336, 356, 373, 388, 399, 402, 403, 445, 451, 491, 491, 710, 740, 797, 806, 820, 832, 846, 861, 871, 889, 896, 933, 1653, 1658, 3413, 3415, 3557, 3564]}, "(0, 0, ζ)": {"ζ = 0": [0, 0, 0, 49, 60, 87, 90, 93, 107, 111, 121, 122, 136, 141, 145, 156, 161, 178, 183, 194, 204, 213, 217, 230, 243, 312, 319, 334, 344, 354, 374, 389, 397, 406, 411, 429, 429, 490, 492, 710, 741, 794, 809, 828, 831, 835, 862, 872, 878, 911, 929, 1652, 1661, 3413, 3413, 3553, 3580], "ζ = 1/4*": [22, 27, 46, 53, 60, 81, 88, 96, 107, 113, 121, 128, 134, 142, 148, 154, 165, 173, 175, 196, 202, 212, 220, 230, 241, 298, 320, 334, 351, 354, 375, 388, 399, 407, 413, 424, 434, 488, 490, 710, 741, 798, 809, 824, 831, 834, 863, 871, 879, 913, 929, 1652, 1661, 3413, 3413, 3553, 3575], "ζ = 1/2": [33, 42, 52, 56, 73, 77, 83, 102, 107, 112, 118, 133, 139, 143, 151, 156, 162, 163, 177, 187, 206, 211, 225, 230, 239, 287, 324, 329, 353, 359, 376, 387, 402, 408, 415, 420, 436, 488, 488, 711, 740, 805, 812, 815, 831, 834, 865, 870, 880, 915, 927, 1652, 1662, 3412, 3413, 3554, 3569]}}, "density_of_states": {"bin_width_cm-1": 200, "percent_of_modes": [36, 22, 11, 4, 17, 0, 0, 0, 4, 0, 0, 0, 0, 0, 0, 0, 0, 7]}, "mean_frequency_cm-1": 634, "mean_frequency_by_element_cm-1": {"K": 121, "Mn": 184, "H": 1690, "Se": 330, "O": 421}, "debye_temperature_of_the_mean_frequency_K": 1217, "widest_gap_cm-1": 1745, "branch_groups": [{"branches": 25, "range_cm-1": [0, 250], "kinetic_energy_percent": {"O": 50, "K": 24, "Se": 14, "Mn": 10}}, {"branches": 12, "range_cm-1": [287, 456], "kinetic_energy_percent": {"O": 82, "Se": 10}}, {"branches": 2, "range_cm-1": [478, 498], "kinetic_energy_percent": {"H": 81, "O": 17}}, {"branches": 1, "range_cm-1": [710, 717], "kinetic_energy_percent": {"H": 92}}, {"branches": 1, "range_cm-1": [727, 749], "kinetic_energy_percent": {"H": 91}}, {"branches": 10, "range_cm-1": [793, 940], "kinetic_energy_percent": {"O": 68, "H": 19, "Se": 13}}, {"branches": 2, "range_cm-1": [1651, 1667], "kinetic_energy_percent": {"H": 93}}, {"branches": 2, "range_cm-1": [3412, 3443], "kinetic_energy_percent": {"H": 94}}, {"branches": 2, "range_cm-1": [3551, 3592], "kinetic_energy_percent": {"H": 94}}], "zero_point_energy_meV_per_atom": 118.0, "vibrational_free_energy_meV_per_atom": {"50 K": 118, "100 K": 115, "200 K": 104, "298 K": 86, "600 K": -1, "1000 K": -165}, "vibrational_entropy_J_per_K_mol_atoms": {"50 K": 2.3, "100 K": 6.8, "200 K": 14.5, "298 K": 20.6, "600 K": 33.8, "1000 K": 44.8}, "isochoric_heat_capacity_J_per_K_mol_atoms": {"50 K": 4.2, "100 K": 8.7, "200 K": 13.8, "298 K": 16.7, "600 K": 20.6, "1000 K": 22.4}, "isochoric_specific_heat_at_298_K_J_per_g_K": 0.696, "mean_on_site_force_constant_N_per_m": {"K": 39, "Mn": 144, "H": 267, "Se": 947, "O": 314}, "rms_displacement_along_one_axis_at_298_K_Å": {"K": 0.153, "Mn": 0.112, "H": 0.192, "Se": 0.112, "O": 0.149}, "rms_displacement_along_one_axis_at_0_K_Å": {"K": 0.065, "Mn": 0.048, "H": 0.144, "Se": 0.042, "O": 0.071}, "rms_displacement_by_axis_at_298_K_Å": {"K": {"a": 0.172, "b": 0.131, "c": 0.158}, "Mn": {"a": 0.103, "b": 0.118, "c": 0.118}, "H": {"a": 0.187, "b": 0.214, "c": 0.185}, "Se": {"a": 0.098, "b": 0.121, "c": 0.126}, "O": {"a": 0.142, "b": 0.15, "c": 0.16}}}, "ground_state": {"method": "r²SCAN+U", "program": "dft", "energy_above_hull_meV_per_atom": 0, "magnetic_order": "antiferromagnetic"}, "notes_on_the_results": {"notes": ["The zone's boundary is listed only where a wave doubles the cell. The softest mode there has 35% of its kinetic energy on O, 35% on Se, 17% on K and 13% on Mn. O moves furthest.", "The forces are those of its calculated antiferromagnetic order at 0 K."]}, "run_times": {"this_property": ["r²SCAN+U single point, 279 runs (spin-polarised): from 25 s (38 atoms, 48 k-points) to 2.1 min (76 atoms, 24 k-points) on 16 vCPUs (AMD EPYC), summing to 5.2 h.", "PBEsol+U single point, 2 runs (38 atoms, spin-polarised): 10 s (24 k-points) and 27 s (96 k-points) on 16 vCPUs (AMD EPYC).", "PBEsol+U relaxation (38 atoms, 24 k-points, spin-polarised, 9 steps): 28 s on 16 vCPUs (AMD EPYC).", "PBEsol+U single point with band energies, 2 runs (38 atoms, 96 k-points, spin-polarised): 33 s (bands at 22 k-points) and 60 s (bands at 91 k-points) on 16 vCPUs (AMD EPYC).", "PBEsol+U DFPT permittivity and Born charges with their ground state (38 atoms, 36 k-points, further k-points of its own for the field's response, spin-polarised): 88 s on 16 vCPUs (AMD EPYC).", "phonopy, phonon spectrum and thermal properties from given force constants (19 atoms): 9 s on 4 vCPUs (AMD EPYC).", "phonopy, phonon density of states from given force constants (19 atoms): 4 s on 4 vCPUs (AMD EPYC).", "phonopy, phonon dispersion from given force constants (19 atoms): 1 s on 4 vCPUs (AMD EPYC).", "Together these used 84 vCPU-hours."]}}